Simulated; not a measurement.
{"formula": "SrCuZn2", "space_group": "R-3m", "property": "Bader charges", "method": {"name": "r²SCAN, with Bader's analysis of the density", "program": "our DFT code", "known_error": "In our tests on over 100 crystals, our DFT code's and VASP's mean charges of an element differed by 0.01 e in the median, and by about 0.3 e at most, in perchlorates, where our DFT code's match a calculation with all the electrons."}, "notes": ["A Bader charge is not an oxidation state: in a salt it's usually smaller, and in an alloy it also counts how the atoms share the space.", "Our own script averages the atoms' charges, and gives any maximum of the density on a bond between two like atoms of a non-metal or metalloid to those atoms.", "Electrons between the atoms, as in an electride, count as an atom's unless the density has a maximum there."], "structure": {"cell": {"a": 4.267, "c": 16.455}, "sites": [["Sr", "3a", 0, 0, 0], ["Cu", "3b", 0, 0, 0.5], ["Zn", "6c", 0, 0, 0.1919]], "relaxed_in": "r²SCAN", "starting_structure": "a calculated one from the Alexandria database"}, "values": {"mean_charges_e": {"Sr": 1.34, "Cu": -0.58, "Zn": -0.38}, "mean_basin_volumes_Å3": {"Sr": 22.2, "Cu": 21.6, "Zn": 21.3}}, "ground_state": {"method": "r²SCAN", "program": "our DFT code", "energy_above_hull_meV_per_atom": 13, "magnetic_order": "none"}, "notes_on_the_results": {"notes": ["The remaining notes are on the crystal's structure and ground state.", "Another structure of this formula, one from Alexandria in space group Cmcm, lies 10 meV per atom below the crystal."]}, "run_times": {"this_property": ["Our DFT code, r²SCAN single point with Bader charges (4 atoms, 2,560 k-points): 44 s on 4 vCPUs (Intel Xeon)."]}}